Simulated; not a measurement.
{"formula": "Ta4AlC3", "space_group": "P6_3/mmc", "property": "relaxed structure and ground state", "method": {"name": "vdW-DF-cx", "program": "VASP 6.6.1", "in_general": "The crystal is relaxed with density functional theory in VASP, a plane-wave PAW code, using vdW-DF-cx, a nonlocal van der Waals functional, with spin. DFT starts from a learned potential's guess (PET-MAD or PET-OMat) where that lies near the starting structure, and from the starting structure too where the guess goes far. A few collinear magnetic orders are tried wherever a moment survives, and the relaxation keeps the starting symmetry unless such an order lowers it. All this is at 0 K, for perfectly ordered crystals, without zero-point energy, spin–orbit coupling or a Hubbard U. VASP gives the energies, forces and stresses, and our own optimiser moves the atoms and the cell, with the stress corrected for the finite cutoff.", "caveats": ["Two forms have this group. This is α, of the Ti₄AlN₃ type, and β is calculated apart."]}, "values": {"volume_Å3_per_atom": 12.68, "density_g_per_cm3": 12.87, "formation_energy_eV_per_atom": -0.664, "band_gap_eV": 0.0, "magnetic_order": "none"}, "structure": {"cell": {"a": 3.116, "c": 24.136}, "sites": [["Ta", "4e", 0, 0, 0.1575], ["Ta", "4f", "1/3", "2/3", 0.0551], ["Al", "2c", "1/3", "2/3", 0.25], ["C", "2a", 0, 0, 0], ["C", "4f", "1/3", "2/3", 0.608]], "relaxed_in": "vdW-DF-cx", "starting_structure": "a measured one from the Crystallography Open Database", "before_relaxation": {"space_group": "P6_3/mmc", "cell": {"a": 3.112, "c": 24.111}, "sites": [["Ta", "4e", 0, 0, 0.158], ["Ta", "4f", "1/3", "2/3", 0.0548], ["Al", "2c", "1/3", "2/3", 0.25], ["C", "2a", 0, 0, 0], ["C", "4f", "1/3", "2/3", 0.6079]]}}, "measured": ["Measured at an unlisted temperature: a = 3.112 Å and c = 24.111 Å (Etzkorn et al., Inorganic Chemistry, 2007; COD 4307746). The relaxed volume is 0.4% larger. In the measured cell, the relaxed fractional coordinates put every atom within 0.02 Å of its measured place."], "notes_on_the_results": {"notes": ["Relaxed Ta₄AlC₃: space group P6_3/mmc, 16 atoms in the primitive cell, 12.68 Å³ per atom, 12.87 g/cm³", "Neighbours: Ta1 has 3 C at 2.16 Å, 3 Al at 2.87 Å and 9 Ta (3 at 3.06 and 6 at 3.12 Å). Ta2 has 6 C (3 at 2.21 and 3 at 2.24 Å) and 12 Ta (3 at 3.06, 6 at 3.12 and 3 at 3.21 Å) [TaC₆ octahedron]. Al has 6 Ta at 2.87 Å and 6 Al at 3.12 Å [anticuboctahedron]. C1 has 6 Ta at 2.24 Å. C2 has 6 Ta (3 at 2.16 and 3 at 2.21 Å).", "Formation energy: −0.664 eV per atom, from bcc Ta (space group Im-3m), fcc Al (space group Fm-3m) and graphite (space group P6_3/mmc).", "Magnetism: no moments. No lower state came from starting with parallel spins.", "Band gap (vdW-DF-cx): none, so it is a metal. The density of states at the Fermi level, averaged over about 0.1 eV, is 0.35 per eV per atom."]}, "run_times": {"this_calculation": ["VASP, vdW-DF-cx single point, 4 runs (16 atoms): from 30 s (36 k-points, spin-polarised, light settings) to 4.0 min (338 k-points) on 32 vCPUs, summing to 6.3 min.", "The learned potential PET-OMat, finite-difference Hessian to precondition DFT's relaxation (16 atoms): 10 s on 4 vCPUs (Intel Xeon).", "VASP, vdW-DF-cx relaxation (16 atoms, 200 k-points, 4 steps): 3.8 min on 32 vCPUs (AMD EPYC).", "VASP, vdW-DF-cx single point with band energies (16 atoms, 338 k-points, bands at 90 k-points): 2.4 min on 32 vCPUs (AMD EPYC).", "Together these used 6.7 vCPU-hours."]}}